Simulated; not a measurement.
{"property": "formation energy and charge levels of a defect in a 2D semiconductor or insulator", "host": "monolayer MoS₂ (2H)", "formula": "MoS2", "defect": "an adatom of Br", "symbol": "Br_ad", "series": ["Adatoms on monolayer MoS₂, with what is put in changing", "Monolayers with Br as an adatom, with the host changing"], "method": "Plane-wave PAW DFT in our DFT code, on a free-standing monolayer that repeats only in its plane, with no symmetry and no vibrations. r²SCAN+rVV10 made 74 rough relaxations in a cell of 48 sites at one k-point, from different sites, remade bonds, random moves and net spins, and from the lowest neutral shapes among 120 relaxations in the learned potential PET-MAD and in another. r²SCAN+rVV10 relaxed the lowest few at each charge in the main cell of 108 sites at Γ, and HSE06, which has no dispersion here, relaxed the lowest few of those, and each charge's shape at the next. r²SCAN+rVV10 also tried HSE06's lowest. rev-vdW-DF2 relaxed only r²SCAN+rVV10's lowest, or failing that HSE06's. Each of these three functionals has its own lattice, which is held. Forces were brought under 0.025 eV/Å. The charges from −2 to +2 were tried. The screened hybrid is a single point on HSE06's structure. It is r²SCAN with a share of exact exchange that follows the sheet's calculated screening, from 6% at short range to 100% at long range. Spin–orbit coupling is only in the values that name it, which are single points with any moment along the normal. Each listed charge's lowest state in the main cell was tested by our DFT code's search for lower electronic states. A charged cell is corrected to a lone defect by our own form of the dielectric-slab correction (after Komsa and others, Phys. Rev. X 4, 031044), with r²SCAN+rVV10's static polarisabilities and the far atoms' potentials.", "lab_check_and_known_error": "This kind missed its lab check for levels, sites and ionisation energies, and passed it for the type of doping. The levels were measured by tunnelling in Mo and W dichalcogenides on substrates, while these sheets are free, and are themselves uncertain by 0.1 to 0.35 eV. With spin–orbit shifts added, HSE06's one-electron levels missed 21 measured depths by 0.30 eV on average (14% of the gap, against a mark of 10%), mostly by being shallower, and ordered 87% of clearly different pairs rightly. Its charge transition levels missed 12 by 0.29 eV (15%), the screened hybrid's by 0.27 (14%), and both ordered only 55% rightly. HSE06 had the measured type of doping in 24 of 26 cases, and the site, shape or spin in 10 of 14, some of them measured on thicker crystals, and two hosts' ionisation energies missed by 3% on average. Before doubtful measurements were set aside those were 25 of 29, 10 of 15 and, for three hosts, 6%. No formation energy was checked against a measurement. In r²SCAN+rVV10, and mostly in Mo and W dichalcogenides, a cell about twice as large moved formation energies and levels by 0.02 eV on average (under 1% of the mean energy or gap), though a shallow carrier's can move by 0.2. In that functional VASP repeated 49 formation energies to 0.02 eV on average (0.7% of their mean size), and 99 levels to under 0.01 eV (0.3% of the gap). In 59 cases from across this kind, a search with three times the starts found an HSE06 state that was over 0.1 eV lower (4% of a typical gap) at 10 of 195 charges, by up to 0.85 eV, though at none in a Mo or W dichalcogenide.", "definitions": "A defect counts as named while its guests stay near their sites and no other atom leaves its own by most of a bond. Other defects of the same atoms, such as swaps, weren't searched in full. Charge transition levels are thermodynamic, between the lowest shapes and spins found at each charge, and include the weakly screened energy of charging a sheet in vacuum. Of the band gaps, only the screened hybrid's and G₀W₀'s have that energy too, so a level just beyond another method's edge (a negative depth) can be inside a free sheet's gap. The screened hybrid's depths can be a few tenths of an eV too large, as its gap is mostly wider than G₀W₀'s and lacks spin–orbit coupling. A substrate or a dielectric would narrow the gap, and make donors and acceptors shallower. A carrier spreads over the cell if its mean weight on the outer half of the atoms is over 60% of that on all. A charge that is only such a carrier isn't counted, and a method that doesn't hold a charge has no value for its levels. A defect that is positive at mid-gap acts as a donor, and one that is negative as an acceptor, while a neutral one may still be a deep trap. There two charges are given where a level lies within 0.1 eV, and a neutral defect's spread carrier counts as given up. The screening length is 2π times the in-plane polarisability. One-electron levels are Kohn–Sham eigenvalues above that method's valence band, aligned by the far atoms with no charge correction. They're among the ten bands on either side of the last filled one, less those that spread over the cell. Without spin or spin–orbit coupling each holds two electrons. HSE06's solid reservoirs have r²SCAN+rVV10's cells, which are scaled to its own minimum unless they hold layers, chains or molecules. In a limit that is rich in one of the host's elements, the monolayer sets the other's, and no further compound is considered. A method in which the monolayer is unstable against its elements has no such limits. Heights count from the bent sheet, and nearest atoms are in Å from the defect's middle, with z along the normal. Moments are Hirshfeld's. A small v is a vacancy.", "notes": ["At the charge +2, r²SCAN+rVV10 didn't hold a further hole at the defect.", "At the charge -2, r²SCAN+rVV10 didn't hold a further electron at the defect."], "host_values": {"lattice_constants_Å": {"HSE06": [3.15], "r²SCAN+rVV10": [3.172], "rev-vdW-DF2": [3.17]}, "bonds_in_HSE06_Å": {"Mo–S": [2.39]}, "band_gap_eV": {"HSE06": 2.22, "screened hybrid": 2.75, "r²SCAN+rVV10": 1.77, "rev-vdW-DF2": 1.73, "r²SCAN+rVV10 with spin–orbit coupling": 1.73, "G₀W₀ from r²SCAN, on HSE06's structure": 2.49}, "valence_band_from_the_vacuum_eV": {"HSE06": -6.38, "screened hybrid": -6.66, "r²SCAN+rVV10": -6.16, "rev-vdW-DF2": -6.16, "r²SCAN+rVV10 with spin–orbit coupling": -6.12}, "static_screening_length_in_r²SCAN+rVV10_Å": 42.2, "formation_energy_eV_per_formula_unit": {"HSE06": -2.92, "r²SCAN+rVV10": -2.78, "rev-vdW-DF2": -2.68}}, "formation_energy_when_neutral_eV": {"from solid Br (Cmce)": {"HSE06": 0.79, "r²SCAN+rVV10": 0.76, "rev-vdW-DF2": 0.73}}, "energy_released_as_the_free_neutral_atom_joins_the_sheet_eV": {"HSE06": 0.39, "r²SCAN+rVV10": 0.72, "rev-vdW-DF2": 0.81}, "charge_with_the_Fermi_level_at_mid_gap": {"HSE06": "0", "screened hybrid": "0", "r²SCAN+rVV10": "0", "rev-vdW-DF2": "0"}, "charges_stable_within_the_gap": {"HSE06": [1, 0, -1], "screened hybrid": [1, 0, -1]}, "charge_transition_levels": [{"transition": "(+1/0)", "from_the_vacuum_eV": {"HSE06": -5.99, "screened hybrid": -6.05, "r²SCAN+rVV10": -6.0, "rev-vdW-DF2": -6.06, "r²SCAN+rVV10 with spin–orbit coupling": -6.01}, "above_the_valence_band_eV": {"HSE06": 0.38, "screened hybrid": 0.61, "r²SCAN+rVV10": 0.16, "rev-vdW-DF2": 0.1, "r²SCAN+rVV10 with spin–orbit coupling": 0.12}, "below_the_conduction_band_eV": {"HSE06": 1.84, "screened hybrid": 2.14, "r²SCAN+rVV10": 1.61, "rev-vdW-DF2": 1.62, "r²SCAN+rVV10 with spin–orbit coupling": 1.61}}, {"transition": "(0/-1)", "from_the_vacuum_eV": {"HSE06": -4.77, "screened hybrid": -4.84, "r²SCAN+rVV10": -4.89, "rev-vdW-DF2": -5.03, "r²SCAN+rVV10 with spin–orbit coupling": -4.88}, "above_the_valence_band_eV": {"HSE06": 1.61, "screened hybrid": 1.82, "r²SCAN+rVV10": 1.27, "rev-vdW-DF2": 1.13, "r²SCAN+rVV10 with spin–orbit coupling": 1.24}, "below_the_conduction_band_eV": {"HSE06": 0.62, "screened hybrid": 0.94, "r²SCAN+rVV10": 0.5, "rev-vdW-DF2": 0.6, "r²SCAN+rVV10 with spin–orbit coupling": 0.49}}], "agreement_of_the_methods": "HSE06, r²SCAN+rVV10 and rev-vdW-DF2 agree on the sign of the formation energy from the elements, and span 0.06 eV, or 8% of the largest. HSE06, screened hybrid, r²SCAN+rVV10 and rev-vdW-DF2 agree on its charge at mid-gap. From the vacuum, the 4 functionals' (+1/0) levels span 0.07 eV, or 3% of HSE06's gap. From the vacuum, the 4 functionals' (0/-1) levels span 0.26 eV, or 12% of HSE06's gap.", "states": [{"charge": 1, "method": "HSE06", "net_spin_μB": 0, "structure": "One Br lies 2.07 Å beyond the sheet's outer plane of atoms, in line with a site of S along the normal, with 1 S at 2.17 Å.", "Bader_charges_e": ["Br +0.06"], "one_electron_levels_in_the_gap_eV": {"HSE06": ["1.48: empty, 40% on S, 31% on Br, 29% on Mo"], "r²SCAN+rVV10 with spin–orbit coupling": ["0.88 (×2): empty"]}, "charge_correction_eV": 0.83, "nearest_atoms": ["Br 0.00 0.00 3.63", "S 0.00 0.00 1.46", "S -1.59 2.75 1.57", "S -3.18 0.00 1.57", "S 1.59 2.75 1.57", "S -1.59 -2.76 1.57", "S 3.18 0.00 1.57", "S 1.59 -2.76 1.57"]}, {"charge": 0, "method": "HSE06", "net_spin_μB": 1, "structure": "One Br lies 2.61 Å beyond the sheet's outer plane of atoms, in line with a site of S along the normal, with 1 S at 2.64 Å.", "largest_moments_μB": ["Br 0.62", "S 0.17"], "Bader_charges_e": ["Br -0.22"], "one_electron_levels_in_the_gap_eV": {"HSE06": ["0.07: up, filled, 45% on Mo, 39% on S, 16% on Br", "1.50: down, empty, 52% on Br, 28% on S, 20% on Mo"], "r²SCAN+rVV10 with spin–orbit coupling": ["0.21: filled", "1.02: empty"]}, "nearest_atoms": ["Br 0.00 0.00 4.17", "S 0.00 -0.02 1.52", "S 1.58 2.72 1.55", "S -1.58 2.72 1.55", "S 3.15 -0.02 1.55", "S -3.16 -0.02 1.55", "S 1.58 -2.75 1.55", "S -1.58 -2.75 1.55"]}, {"charge": -1, "method": "HSE06", "net_spin_μB": 0, "structure": "One Br lies 2.63 Å beyond the sheet's outer plane of atoms, in a hollow, with 3 S at 3.18 Å. No covalent bond's length joins the Br to the sheet.", "Bader_charges_e": ["Br -0.66"], "one_electron_levels_in_the_gap_eV": {"HSE06": ["0.87 (×2): filled, 89% on Br, 7% on S", "0.98: filled, 70% on Br, 17% on S, 13% on Mo"], "r²SCAN+rVV10 with spin–orbit coupling": ["0.54 (×2): filled", "0.93 (×4): filled"]}, "charge_correction_eV": 1.04, "nearest_atoms": ["Br 0.00 0.00 4.19", "S 1.57 0.91 1.57", "S 0.00 -1.81 1.57", "S -1.58 0.91 1.57", "S 3.14 -1.82 1.56", "S 0.00 3.63 1.56", "S -3.15 -1.82 1.56", "Mo 1.56 -0.90 0.01", "Mo 0.00 1.81 0.01", "Mo -1.57 -0.91 0.01"], "next_states_found": [{"higher_by_eV": {"HSE06": 0.11}, "net_spin_μB": 0, "structure": "One Br lies 2.75 Å beyond the sheet's outer plane of atoms, in line with a site of Mo along the normal, with 3 S at 3.28 Å and 1 Mo at 4.30 Å. No covalent bond's length joins the Br to the sheet."}]}], "run_times": ["r²SCAN+rVV10 single point in our DFT code (48 atoms): 16 s on 4 vCPUs (AMD EPYC).", "r²SCAN+rVV10 rough relaxations of the search, up to eight in turn, in our DFT code, 16 runs (49 atoms): 86 to 4,685 s each on 4 vCPUs (AMD EPYC, Intel Xeon).", "relaxations with a learned potential, and not DFT (49 atoms): 14 s on one shared H100.", "relaxations with the learned potential PET-MAD, and not DFT (49 atoms): 158 s on 16 vCPUs (AMD EPYC).", "r²SCAN+rVV10 single point in our DFT code, 5 runs (108 to 109 atoms): 25 to 47 s each on 16 vCPUs (AMD EPYC).", "r²SCAN+rVV10 relaxation in our DFT code, 8 runs (109 atoms): 51 to 2,791 s each on 16 vCPUs (AMD EPYC, Intel Xeon).", "HSE06 single point in our DFT code (108 atoms): 13 s on one H200.", "HSE06 relaxation in our DFT code, 5 runs (109 atoms): 77 to 1,294 s each on 16 vCPUs (AMD EPYC, Intel Xeon).", "HSE06 relaxation in our DFT code, 2 runs (109 atoms): 11 to 13 s each on one H200.", "HSE06 relaxation in our DFT code (109 atoms): 17 s on one H100.", "HSE06 search for a lower electronic state in our DFT code, 3 runs (109 atoms): 27 to 41 s each on one H200.", "r²SCAN+rVV10 search for a lower electronic state in our DFT code, 3 runs (109 atoms): 145 to 267 s each on 16 vCPUs (AMD EPYC).", "screened hybrid single point in our DFT code (108 atoms): 22 s on one H200.", "screened hybrid single point with a search for a lower electronic state in our DFT code, 3 runs (109 atoms): 30 to 63 s each on one H200.", "rev-vdW-DF2 single point in our DFT code (108 atoms): 21 s on 16 vCPUs (AMD EPYC).", "rev-vdW-DF2 relaxation with a search for a lower electronic state in our DFT code, 3 runs (109 atoms): 33 to 145 s each on 16 vCPUs (AMD EPYC, Intel Xeon).", "r²SCAN+rVV10 spin–orbit single point in our DFT code (108 atoms): 10 s on one H200.", "r²SCAN+rVV10 spin–orbit single point with a search for a lower electronic state in our DFT code, 3 runs (109 atoms): 14 to 20 s each on one H200."]}